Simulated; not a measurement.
{"formula": "Nd2BiO2", "space_group": "I4/mmm", "property": "vacancy", "of": {"defect": "O vacancy", "charge": 0}, "method": {"name": "r²SCAN supercell, relaxed in a fixed cell", "program": "our DFT code", "known_error": "In 25 pure metals the vacancy's energy was 0.3 eV from the measured one on average and up to 1.1 eV off, and O's in twelve oxides 0.8 eV and up to 1.9; no alloy or metallic compound was checked, and of magnetic compounds only two oxides, whose O vacancies were 0.3 and 0.9 eV too high."}, "notes": ["It is in a supercell of 50 atoms that repeats every 9.4 Å.", "Its cell was run without spin, so no moment was looked for.", "The 4f electrons of Nd are held in the core, so their moments are left out, and their number can't change beside a vacancy.", "In the compound the chemical potential of O is at most its element's, and wherever it is lower, the vacancy costs less by as much.", "The values leave out spin–orbit coupling.", "The remaining notes are on the crystal's structure and ground state.", "Nd is calculated as trivalent, with its 4f electrons held in the core, so their moment and levels are left out. Its PAW file is pslibrary's, regenerated with an added f projector that was set by agreement with VASP.", "The ground state's values with spin–orbit coupling are our DFT code's without it, plus the changes that VASP finds in r²SCAN, since our DFT code can't add it with our PAW files that hold 4f electrons in the core."], "caution": "Some of these results are doubtful; see the notes after them.", "structure": {"cell": {"a": 4.01, "c": 13.971}, "sites": [["Nd", "4e", 0, 0, 0.3347], ["Bi", "2a", 0, 0, 0], ["O", "4d", 0, 0.5, 0.25]], "relaxed_in": "r²SCAN", "starting_structure": "a calculated one from the Materials Project"}, "values": {"formation_energy_with_its_atom_put_in_its_element_eV": 5.86, "the_same_with_no_atom_moved_eV": 6.33, "element_as": "O₂ molecules", "change_of_net_moment_without_4f_moments_muB": null}, "ground_state": {"method": "r²SCAN", "program": "our DFT code", "energy_above_hull_meV_per_atom": 0, "magnetic_order_without_4f_moments": "none"}, "notes_on_the_results": {"notes": ["The energy with no atom moved is rough, since it adds the gain by relaxing as found on the relaxation's coarser k-points.", "Relaxing moves the nearest atoms: 4 Nd by 0.26 Å outwards on average.", "The final run's finer k-points lowered the vacancy's energy by 0.10 eV, which is included. A learned potential (PET-OMat) gave DFT its first guess, and found no other low minimum by pushing the atoms around this vacancy."]}, "run_times": {"this_property": ["The learned potential PET-OMat, relaxations of a supercell with a vacancy (49 atoms, 1 defect position): 30 s on 16 vCPUs (Intel Xeon).", "Our DFT code, r²SCAN relaxation in a fixed cell, 2 runs (18 k-points): 59 s (50 atoms, 5 steps) and 85 s (49 atoms, 7 steps) on 16 vCPUs (Intel Xeon).", "Our DFT code, r²SCAN single point, 4 runs: from 22 s (5 atoms, 1,440 k-points) to 7.3 min (50 atoms, 144 k-points) on 16 vCPUs (Intel Xeon), summing to 13 min.", "Our DFT code, r²SCAN single point (5 atoms, 180 k-points): 8 s on 4 vCPUs (Intel Xeon).", "Together these used 4.3 vCPU-hours.", "Its runs, timed or not, include those on the perfect crystal, but not any shared ones behind its element's energy."]}}